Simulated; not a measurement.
{"formula": "MnFeB", "space_group": "Pmma", "property": "relaxed structure and formation energy", "method": {"name": "r²SCAN", "program": "dft", "known_error": "On magnetic metals in our tests, it missed measured formation enthalpies by 0.08 eV per atom and volumes by 2% on average. Its competing phases and elements may have used any of our builds. Put on one zero, their energies agreed within 0.13 meV per atom in nine of ten, but about one magnetic run in fifty ended in another state."}, "notes": ["A learned potential took the relaxation's first steps, and DFT finished it. No distortion of lower symmetry was looked for, except any that an order of spins or orbitals brings, so the crystal may be unstable against one.", "The hull is built from a list of measured and predicted phases of these elements, in the same method. Most of those were relaxed by a learned potential and then loosely by DFT, which in a few left the potential's cell as it was.", "In our tests the cohesive energies of 22 transition metals missed by 0.4 eV per atom on average, and a compound carries its elements' errors in proportion.", "The states at the Fermi level are averaged over about 0.1 eV.", "A label such as Mn1 counts that element's sites, in the structure's order.", "r²SCAN puts the magnetic metals Cr, Fe and Co too low in energy beside many of their compounds, so one that has been made can seem unstable, most of all where that element is among its competing phases. In our tests, the formation energies of CoSb, Co₂P, Zr₂Co, HfCo₂, FeGe, FeSi and Cr₃Si lay about 0.1 to 0.2 eV per atom above measured ones, but those of Pt's alloys with Cr or Fe (CrPt₃, FePt, FePt₃ and Fe₃Pt) lay about as far below.", "r²SCAN can give a metal moments that are too large, or that the real one lacks, and can choose the wrong order."], "values": {"formation_energy_eV_per_atom": -0.232, "energy_above_hull_meV_per_atom": 80, "cohesive_energy_eV_per_atom": 4.93, "band_gap_eV": 0.0, "states_at_fermi_level_per_eV_per_atom": 0.58, "unenhanced_sommerfeld_coefficient_mJ_per_K2_per_mol_of_atoms": 1.37, "density_g_per_cm3": 7.02, "volume_Å3_per_atom": 9.58, "magnetic_order": "ferromagnetic", "kind_of_order_is_decided_in_this_method": true, "net_moment_μB_per_formula_unit": 4.85, "dimensions_of_bonding": 3, "is_polar": false, "nearest_neighbours_Å": {"B–B": 1.87, "Fe–B": 2.09, "Mn–B": 2.22}, "neighbours": {"Mn1": "5 B (4 at 2.26 and 1 at 2.36 Å), 6 Fe (2 at 2.52 and 4 at 2.57 Å) and 6 Mn (2 at 2.93, 2 at 2.96 and 2 at 3.01 Å)", "Mn2": "5 B (4 at 2.22 and 1 at 2.38 Å), 6 Fe (2 at 2.49, 2 at 2.56 and 2 at 2.62 Å) and 5 Mn at 2.68 to 3.01 Å", "Fe1": "4 B (2 at 2.09 and 2 at 2.15 Å), 6 Mn (4 at 2.49 and 2 at 2.52 Å) and 2 Fe at 2.53 Å [FeB₄ tetrahedron, angles 92 to 118°]", "Fe2": "3 B (2 at 2.12 and 1 at 2.22 Å), 3 Fe (1 at 2.44, 1 at 2.53 and 1 at 2.60 Å) and 6 Mn (2 at 2.56, 2 at 2.57 and 2 at 2.62 Å)", "B1": "6 Fe (2 at 2.09 and 4 at 2.12 Å) and 3 Mn (1 at 2.36 and 2 at 2.38 Å)", "B2": "1 B at 1.87 Å, 2 Fe at 2.15 and 2.22 Å and 6 Mn (4 at 2.22 and 2 at 2.26 Å)"}, "lowest_mixture_of_other_formulas": [{"formula": "MnB", "space_group": "Pnma", "share_of_atoms": 0.667, "formation_energy_eV_per_atom": -0.468, "structure_is_from": "the Materials Project"}, {"formula": "Fe", "share_of_atoms": 0.333}], "energy_above_that_mixture_meV_per_atom": 80}, "structure": {"cell": {"a": 9.839, "b": 3.008, "c": 5.828}, "sites": [["Mn", "2e", 0.25, 0, 0.1551], ["Mn", "4i", 0.0482, 0, 0.7846], ["Fe", "2f", 0.25, 0.5, 0.808], ["Fe", "4j", 0.1176, 0.5, 0.4351], ["B", "2e", 0.25, 0, 0.5602], ["B", "4j", 0.0887, 0.5, 0.0566]], "relaxed_in": "r²SCAN", "before_relaxation": {"source": "a calculated one from the Alexandria database", "space_group": "Pmma", "cell": {"a": 9.818, "b": 2.897, "c": 5.74}, "sites": [["Mn", "2e", 0.25, 0, 0.1566], ["Mn", "4i", 0.0465, 0, 0.7809], ["Fe", "2f", 0.25, 0.5, 0.8106], ["Fe", "4j", 0.1194, 0.5, 0.4326], ["B", "2e", 0.25, 0, 0.5567], ["B", "4j", 0.0887, 0.5, 0.058]]}}, "notes_on_the_results": {"notes": ["The formation energy is relative to antiferromagnetic δ-Mn (lower in r²SCAN than its usual form), ferromagnetic bcc Fe and α-rhombohedral B.", "Another structure of this formula, one from the Materials Project in space group Fmmm, lies 10 meV per atom above the crystal."]}, "run_times": {"relaxation_and_ground_state": ["The learned potential PET-OMat, first guess at the structure, which DFT may not use (18 atoms): 13 s on 4 vCPUs (AMD EPYC).", "r²SCAN single point, 3 runs: from 18 s (36 atoms, 28 k-points, spin-polarised) to 26 s (18 atoms, 60 k-points, spin-polarised) on 4 vCPUs, summing to 68 s.", "r²SCAN single point, 52 runs (spin-polarised): from 8 s to 86 s (both of those: 18 atoms, 270 k-points, light settings) on 16 vCPUs, summing to 24 min.", "r²SCAN relaxation, 7 runs (spin-polarised): from 50 s (36 atoms, 120 k-points, 7 steps) to 92 s (36 atoms, 126 k-points, 9 steps) on 16 vCPUs, summing to 7.4 min.", "r²SCAN single point with band energies (18 atoms, 528 k-points, bands at 246 k-points, spin-polarised): 35 s on 16 vCPUs (AMD EPYC).", "Together these used 8.5 vCPU-hours."]}}